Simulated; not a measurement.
{"formula": "Ca4SnSe5", "space_group": "C2/m", "property": "spin–orbit splittings at the band edges", "method": {"name": "r²SCAN with spin–orbit coupling", "program": "dft", "known_error": "In our tests on 11 semiconductors with no atom heavier than tellurium, r²SCAN's split-off energies were typically 5% under the measured ones (in Carrier and Wei, arXiv:cond-mat/0403409), while its gaps are usually too narrow, and its spin splittings have had only one test against measurement (Sakano et al., arXiv:1205.3005)."}, "notes": ["The bands, and so the gap, were made self-consistent with spin–orbit coupling, with no atom moved.", "The crystal has an inversion, which with time reversal keeps every level twofold, so no band's spins are split.", "Coordinates of k are in the reciprocal axes of the conventional cell.", "The remaining notes are on the crystal's structure and ground state.", "The gap in r²SCAN+rVV10 is typically 20 to 30% too narrow, by our tests."], "structure": {"cell": {"a": 13.953, "b": 4.191, "c": 10.306, "beta": 119.58}, "sites": [["Ca", "4i", 0.202, 0, 0.798], ["Ca", "4i", 0.4024, 0, 0.6022], ["Sn", "2a", 0, 0, 0], ["Se", "2c", 0, 0, 0.5], ["Se", "4i", 0.2011, 0, 0.3041], ["Se", "4i", 0.3966, 0, 0.1022]], "relaxed_in": "r²SCAN+rVV10", "starting_structure": "a calculated one from the Alexandria database"}, "values": {"r²SCAN_gap_without_the_coupling_eV": 2.1, "r²SCAN_gap_with_the_coupling_eV": 2.08, "valence_top_at": "near k = (0, 0.08, 0.5)", "conduction_bottom_at": "zone-boundary point k = (1, 0, 0)", "valence_spin_splitting_meV": 0, "valence_spin_splitting_coefficient_α_eV_Å": 0, "conduction_spin_splitting_meV": 0, "conduction_spin_splitting_coefficient_α_eV_Å": 0}, "measured": ["Measured on Sn0.2Ca0.8Se (alloy, Fm-3m): band gap 2.0 eV (film)."], "ground_state": {"method": "r²SCAN+rVV10", "program": "dft", "energy_above_hull_meV_per_atom": 30, "magnetic_order": "none"}, "notes_on_the_results": {"notes": ["Without the coupling, neither edge is a threefold level that lies clear of the other bands, so no split-off energy is given."]}, "run_times": {"this_property": ["r²SCAN single point, 2 runs (10 atoms): 11 s (36 k-points) and 20 s (144 k-points) on 4 vCPUs (AMD EPYC).", "r²SCAN single point with band energies (10 atoms, 36 k-points, bands at 87 k-points): 11 s on 16 vCPUs (AMD EPYC).", "r²SCAN single point with band energies, 2 runs (10 atoms, 36 k-points): 15 s (bands at 30 k-points) and 18 s (bands at 41 k-points) on 4 vCPUs (AMD EPYC).", "r²SCAN+SOC single point with band energies (10 atoms, 36 k-points, with a search for the band edges over many further k-points): 14 s on 16 vCPUs (AMD EPYC).", "Together these used 11 vCPU-minutes."]}}